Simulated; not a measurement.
{"formula": "Fe2Pd6Pt", "space_group": "P2_1/c", "property": "relaxed structure and formation energy", "method": {"name": "r²SCAN", "program": "dft", "known_error": "On magnetic metals in our tests, it missed measured formation enthalpies by 0.08 eV per atom and volumes by 2% on average. Its competing phases and elements may have used any of our builds. Put on one zero, their energies agreed within 0.13 meV per atom in nine of ten, but about one magnetic run in fifty ended in another state."}, "notes": ["A learned potential took the relaxation's first steps, and DFT finished it. No distortion of lower symmetry was looked for, except any that an order of spins or orbitals brings, so the crystal may be unstable against one.", "The values with spin–orbit coupling rest on a further run, with no atom moved and the spins started along c. All the others leave it out.", "The hull is built from a list of measured and predicted phases of these elements, in the same method. Most of those were relaxed by a learned potential and then loosely by DFT, which in a few left the potential's cell as it was.", "In our tests the cohesive energies of 22 transition metals missed by 0.4 eV per atom on average, and a compound carries its elements' errors in proportion.", "The states at the Fermi level are averaged over about 0.1 eV.", "A label such as Pd1 counts that element's sites, in the structure's order.", "The formation energy is relative to ferromagnetic bcc Fe, fcc Pd (ferromagnetic in r²SCAN, unlike the real metal; the moments lower that metal by about 10 meV per Pd atom) and fcc Pt.", "Our list of phases has no other structure of this formula, so none was compared.", "r²SCAN puts the magnetic metals Cr, Fe and Co too low in energy beside many of their compounds, so one that has been made can seem unstable, most of all where that element is among its competing phases. In our tests, the formation energies of CoSb, Co₂P, Zr₂Co, HfCo₂, FeGe, FeSi and Cr₃Si lay about 0.1 to 0.2 eV per atom above measured ones, but those of Pt's alloys with Cr or Fe (CrPt₃, FePt, FePt₃ and Fe₃Pt) lay about as far below.", "r²SCAN can give a metal moments that are too large, or that the real one lacks, and can choose the wrong order."], "structure": {"cell": {"a": 5.22, "b": 7.57, "c": 6.753, "beta": 97.47}, "sites": [["Fe", "4e", 0.1582, 0.1658, 0.6639], ["Pd", "4e", 0.1601, 0.6647, 0.1685], ["Pd", "4e", 0.3277, 0.5011, 0.8365], ["Pd", "4e", 0.4698, 0.1712, 0.9901], ["Pt", "2a", 0, 0, 0]], "relaxed_in": "r²SCAN", "before_relaxation": {"source": "a calculated one from the Alexandria database", "space_group": "P2_1/c", "cell": {"a": 5.259, "b": 7.624, "c": 6.815, "beta": 97.38}, "sites": [["Fe", "4e", 0.1601, 0.1653, 0.6648], ["Pd", "4e", 0.1585, 0.6648, 0.1683], ["Pd", "4e", 0.3279, 0.5008, 0.8361], ["Pd", "4e", 0.4718, 0.1712, 0.9911], ["Pt", "2a", 0, 0, 0]]}}, "values": {"formation_energy_eV_per_atom": -0.11, "energy_above_hull_meV_per_atom": 67, "cohesive_energy_eV_per_atom": 4.51, "band_gap_eV": 0.0, "states_at_fermi_level_per_eV_per_atom": 0.56, "unenhanced_sommerfeld_coefficient_mJ_per_K2_per_mol_of_atoms": 1.33, "density_g_per_cm3": 11.87, "volume_Å3_per_atom": 14.7, "magnetic_order": "ferromagnetic", "kind_of_order_is_decided_in_this_method": true, "net_moment_μB_per_formula_unit": 8.88, "formation_energy_with_spin_orbit_eV_per_atom": -0.105, "band_gap_with_spin_orbit_eV": 0.0, "states_at_fermi_level_with_spin_orbit_per_eV_per_atom": 0.57, "dimensions_of_bonding": 3, "is_polar": false, "nearest_neighbours_Å": {"Fe–Pd": 2.46, "Pd–Pd": 2.61, "Pd–Pt": 2.66}, "neighbours": {"Fe": "9 Pd at 2.46 to 2.96 Å and 2 Pt at 2.81 and 2.84 Å", "Pd1": "3 Fe (1 at 2.49, 1 at 2.50 and 1 at 2.61 Å), 6 Pd at 2.64 to 2.96 Å and 2 Pt at 2.78 and 2.86 Å", "Pd2": "9 Pd at 2.66 to 2.96 Å, 1 Pt at 2.66 Å and 4 Fe at 2.79 to 2.96 Å", "Pd3": "2 Fe at 2.46 and 2.56 Å, 7 Pd at 2.61 to 2.88 Å and 2 Pt at 2.78 and 3.05 Å", "Pt": "10 Pd at 2.66 to 3.05 Å and 4 Fe (2 at 2.81 and 2 at 2.84 Å)"}, "shortest_distances_of_other_pairs_Å": {"Fe–Fe": 3.6}, "lowest_mixture_of_other_formulas": [{"formula": "Fe2Pd7", "space_group": "Fmmm", "share_of_atoms": 0.667, "formation_energy_eV_per_atom": -0.157, "structure_is_by_analogy": true}, {"formula": "FePdPt2", "space_group": "P4/mmm", "share_of_atoms": 0.222, "formation_energy_eV_per_atom": -0.261, "structure_is_by_analogy": true}, {"formula": "FePd5", "space_group": "Cmmm", "share_of_atoms": 0.111, "formation_energy_eV_per_atom": -0.135, "structure_is_from": "Alexandria"}], "energy_above_that_mixture_meV_per_atom": 67}, "run_times": {"relaxation_and_ground_state": ["The learned potential PET-OMat, first guess at the structure, which DFT may not use (18 atoms): 7 s on 4 vCPUs (AMD EPYC).", "r²SCAN single point (18 atoms, 45 k-points, spin-polarised): 42 s on 4 vCPUs (Intel Xeon).", "r²SCAN single point, 23 runs: from 12 s (18 atoms, 120 k-points, light settings) to 2.9 min (72 atoms, 36 k-points, spin-polarised, light settings) on 16 vCPUs, summing to 20 min.", "r²SCAN relaxation, 2 runs (spin-polarised): 28 s (18 atoms, 160 k-points, 5 steps) and 77 s (36 atoms, 80 k-points, 4 steps) on 16 vCPUs.", "r²SCAN single point with band energies, 2 runs (18 atoms, 360 k-points, spin-polarised): 80 s (bands at 134 k-points) and 2.0 min (bands at 133 k-points) on 16 vCPUs (Intel Xeon).", "r²SCAN single point with density of states (18 atoms, 84 k-points, 672-point k-mesh for the density of states, spin-polarised): 1.8 min on 16 vCPUs (Intel Xeon).", "r²SCAN+SOC single point with density of states (18 atoms, 84 k-points, 672-point k-mesh for the density of states): 5.0 min on 16 vCPUs (Intel Xeon).", "Together these used 8.5 vCPU-hours."]}}